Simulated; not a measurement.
{"formula": "Ba5As3", "space_group": "P6_3/mcm", "property": "dielectric response", "method": {"name": "PBEsol perturbation theory, at 0 K", "program": "dft", "known_error": "In our tests of PBEsol on magnetic insulators, nearly all with a U, the electronic permittivity was typically 17% above the measured one (17 crystals, whose mean errors ran from 5 to 40%), and the static one typically 15% off, mostly too high, and at worst by about 43% (19, many measured at room temperature)."}, "notes": ["The remaining notes are on the crystal's structure and ground state.", "r²SCAN+rVV10 can choose the wrong magnetic order, or give one to a crystal that really has none."], "caution": "The crystal's structure or ground state is in some doubt; see the notes after the results.", "values": {"static_permittivity": null, "electronic_permittivity": null, "ionic_permittivity": null, "refractive_index": null, "principal_refractive_indices": null, "birefringence": null, "reflectance_below_the_gap": null, "electronic_polarisability_Å3_per_formula_unit": null, "static_permittivity_tensor": null, "electronic_permittivity_tensor": null, "born_charges_e": null, "infrared_active_frequencies_cm-1": null, "permittivity_that_each_adds": null, "other_optical_frequencies_cm-1": null, "highest_polar_longitudinal_frequency_cm-1": null}, "structure": {"cell": {"a": 9.472, "c": 7.598}, "sites": [["Ba", "4d", "1/3", "2/3", 0], ["Ba", "6g", 0.2574, 0, 0.25], ["As", "6g", 0.6079, 0, 0.25]], "relaxed_in": "r²SCAN+rVV10", "starting_structure": "a calculated one from the Materials Project"}, "ground_state": {"method": "r²SCAN+rVV10", "program": "dft", "energy_above_hull_meV_per_atom": 0, "magnetic_order": "ferromagnetic", "kind_of_order_is_decided_in_this_method": false}, "notes_on_the_results": {"notes": ["No permittivity is given. In r²SCAN+rVV10 the gap is under 0.3 eV, so the crystal was relaxed again in PBEsol. These results are for that crystal, and the structure that is given is the one from which it began. The new cell is 2.7% smaller. In PBEsol the crystal has no gap, so it screens a steady field completely.", "The remaining notes are on the crystal's structure and ground state.", "The magnetic order is undecided, since a rougher run with opposed spins, which are slight within the atomic spheres, ended near or below parallel spins and wasn't followed up.", "In r²SCAN+rVV10, a gap as narrow as this crystal's is often half the real one, or less."]}, "run_times": {"this_property": ["PBEsol single point (16 atoms, 3×3×3 k-mesh, spin-polarised): 16 s on 4 vCPUs (AMD EPYC).", "PBEsol relaxation, 2 runs (16 atoms, spin-polarised): 8 s (80 k-points, 5 steps) and 22 s (189 k-points, 2 steps) on 16 vCPUs (AMD EPYC).", "PBEsol single point with band energies, 5 runs (16 atoms, 189 k-points, spin-polarised): from 12 s (bands at 8 k-points) to 34 s (bands at 64 k-points) on 16 vCPUs (AMD EPYC), summing to 1.8 min.", "Together these used 38 vCPU-minutes."]}}